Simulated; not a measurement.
{"formula": "SrPa2Se6", "space_group": "P-31m", "property": "refractive index and optical absorption", "method": {"name": "r²SCAN+rVV10 by independent particles, moved to HSE06's gap, without excitons, local fields, phonons or spin–orbit coupling", "program": "dft", "known_error": "In our tests on 54 crystals with direct gaps over 1.2 eV, it missed the refractive index measured below the gap by 3% on average, while Abbe numbers were about a quarter too high, and absorption near the edge was often only half the measured."}, "notes": ["If p, d or f levels of Pa form a band edge, spin–orbit coupling mixes them, which can brighten a weak or forbidden transition, though not one that parity forbids. r²SCAN+rVV10 misplaces the f levels of Pa, so the transitions from or to them are unreliable.", "The onsets share the error of HSE06's gap. In our three tests on gaps that end in an empty f level, HSE06 without spin–orbit coupling lay 0 to 1.1 eV above the measured optical gap.", "The remaining notes are on the crystal's structure and ground state.", "Few compounds of Pa have been made, so a missing competing phase is likelier than usual.", "The gap in r²SCAN+rVV10 is typically 20 to 30% too narrow, by our tests.", "With spin–orbit coupling a gap in r²SCAN+rVV10 is usually too narrow, so it needn't be nearer the real one than the gap without."], "caution": "Some of these results are doubtful; see the notes after them.", "structure": {"cell": {"a": 7.214, "c": 6.399}, "sites": [["Sr", "1a", 0, 0, 0], ["Pa", "2d", "1/3", "2/3", 0.5], ["Se", "6k", 0.3681, 0, 0.258]], "relaxed_in": "r²SCAN+rVV10", "starting_structure": "a calculated one from the Alexandria database"}, "values": {"refractive_index_at_long_wavelengths": 2.55, "electronic_permittivity": 6.51, "refractive_index_at_589_nm": 2.88, "refractive_index_at_589_nm_by_polarisation": {"across c": 2.99, "along c": 2.65}, "birefringence_at_long_wavelengths": 0.212, "birefringence_at_589_nm": 0.345, "abbe_number": null, "onset_of_direct_absorption_at_1_per_μm_eV": 2.54, "onset_above_band_gap_eV": 0.14, "onset_of_direct_absorption_at_10_per_μm_eV": 2.64, "direct_absorption_at_589_nm_per_μm": 0, "efficiency_of_an_ideal_solar_cell_0.5_μm_thick_by_direct_absorption_percent": 11.7}, "ground_state": {"method": "r²SCAN+rVV10", "program": "dft", "energy_above_hull_meV_per_atom": 25, "magnetic_order": "none"}, "notes_on_the_results": {"notes": ["Every transition is moved up by 0.73 eV, which makes the least direct gap 2.40 eV, as in HSE06. That is also its band gap.", "The transition across r²SCAN+rVV10's least direct gap, at A, is weak: its Kane energy 2|p|²/m is 0.02 eV, as a mean over polarisations (0.04 across c and 0.00 along c). That is summed over the 2 transitions within about 0.03 eV of the lowest. The first transition at that point whose mean Kane energy is 1 eV or more lies 2.61 eV higher.", "Up to 9 eV, the mean ε₂, smoothed by 0.1 eV, has peaks of 6.7 at 3.3 eV, 7.2 at 5.4 eV and 5.5 at 8.5 eV.", "The mean index rises by 0.6505 from 656 to 486 nm, for an Abbe number of 2.9, which doesn't count, since the crystal absorbs at or near those wavelengths.", "Sunlight (AM1.5G) offers 7.5 mA/cm² above the band gap of 2.40 eV, of which a film 500 nm thick on a mirror, with no reflection at its front, absorbs 6.1. With only the radiative loss of a perfect absorber with that gap, a film's efficiency would be 11.7%.", "Spin–orbit coupling, which is left out, narrows the least direct gap by 0.25 eV, and may move the onsets by as much."]}, "run_times": {"this_property": ["HSE06 single point with band energies (9 atoms, 4×4×4 k-mesh, bands at 2 k-points): 57 s on 16 vCPUs (AMD EPYC).", "r²SCAN+rVV10 single point with independent-particle optics (9 atoms, 80 k-points, 146 bands, k·p interpolation between the k-points): 65 s on 4 vCPUs (AMD EPYC).", "r²SCAN+rVV10 single point with independent-particle optics (9 atoms, 80 k-points, 1 k-point for the optics, 47 empty bands): 30 s on 4 vCPUs (AMD EPYC).", "Together these used 22 vCPU-minutes."]}}